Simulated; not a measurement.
{"formula": "NiU2O6", "space_group": "P321", "property": "electric field gradients and quadrupole couplings", "method": {"name": "r²SCAN+U (U = 2.4 eV on Ni and 1 eV on uranium)", "program": "our DFT code", "known_error": "In our tests on 74 crystals, none a known magnet or with a U, 83 quadrupole couplings lay typically 10% from the measured ones, but small ones can be far off, and in four salts with nearly degenerate d orbitals Fe's Mössbauer splittings were mostly 1.6 to 3 times too large."}, "notes": ["The gradients are for atoms at rest. Vzz is the tensor's principal value of largest size. A coupling is the size of eQVzz/h, for the isotope's tabulated quadrupole moment Q (Stone, IAEA, INDC(NDS)-0833, 2021). A site's number counts its element's sites in the structure's order.", "Spin–orbit coupling is left out, which can move the gradients at and beside U. In our tests it moved some heavy elements' by next to nothing, and Bi's in Bi₂Se₃ by over half.", "The gradients are those of the magnetic state, whose order, uneven filling of the orbitals or slight distortion can give a site a gradient or an asymmetry that the structure's symmetry forbids. Where it makes a site's atoms differ, the largest is given. An NQR line leaves out the hyperfine field of that order, which would split it.", "The remaining notes are on the crystal's structure and ground state.", "The ground state's moments on uranium are the spins alone, without the orbital moments that spin–orbit coupling brings. The real moments on uranium, and their order, may be quite different, or they may vanish.", "In our tests on oxides, the gap in r²SCAN with a U missed measured ones by 0.5 eV on average, and was about as often too wide as too narrow.", "With spin–orbit coupling a gap in r²SCAN+U is usually too narrow, so it needn't be nearer the real one than the gap without.", "r²SCAN+U can choose the wrong magnetic order, or give one to a crystal that really has none."], "caution": "Some of these results are doubtful; see the notes after them.", "structure": {"cell": {"a": 9.066, "c": 5.031}, "sites": [["Ni", "1a", 0, 0, 0], ["Ni", "2d", "1/3", "2/3", 0.4958], ["U", "3e", 0.356, 0, 0], ["U", "3f", 0.6904, 0, 0.5], ["O", "6g", 0.097, 0.2209, 0.224], ["O", "6g", 0.1136, 0.5695, 0.2658], ["O", "6g", 0.2208, 0.4468, 0.7272]], "relaxed_in": "r²SCAN+U (U = 2.4 eV on Ni and 1 eV on uranium)", "starting_structure": "a calculated one from the Materials Project"}, "values": {"sites": {"Ni1": {"Vzz_1e21_V_per_m2": -0.52, "asymmetry": 0.0, "isotope": "61Ni", "quadrupole_coupling_size_MHz": 2.03, "highest_NQR_line_MHz": 1.01}, "Ni2": {"Vzz_1e21_V_per_m2": -0.58, "asymmetry": 0.0, "isotope": "61Ni", "quadrupole_coupling_size_MHz": 2.25, "highest_NQR_line_MHz": 1.13}, "U1": {"Vzz_1e21_V_per_m2": null}, "U2": {"Vzz_1e21_V_per_m2": null}, "O1": {"Vzz_1e21_V_per_m2": -2.56, "asymmetry": 0.53, "Vzz_axis": "at 84° to its shortest bond (to Ni)", "isotope": "17O", "quadrupole_coupling_size_MHz": 1.58, "highest_NQR_line_MHz": 0.453}, "O2": {"Vzz_1e21_V_per_m2": -3.2, "asymmetry": 0.77, "Vzz_axis": "at 86° to its shortest bond (to Ni)", "isotope": "17O", "quadrupole_coupling_size_MHz": 1.98, "highest_NQR_line_MHz": 0.544}, "O3": {"Vzz_1e21_V_per_m2": -2.89, "asymmetry": 0.89, "Vzz_axis": "at 85° to its shortest bond (to Ni)", "isotope": "17O", "quadrupole_coupling_size_MHz": 1.79, "highest_NQR_line_MHz": 0.481}}}, "ground_state": {"method": "r²SCAN+U", "program": "our DFT code", "energy_above_hull_meV_per_atom": 0, "magnetic_order": "ferrimagnetic"}, "notes_on_the_results": {"notes": ["In 10²¹ V/m², Vzz comes out as +22.2 (asymmetry 0.61) at U1 and −19.8 (asymmetry 0.81) at U2. That isn't given as a value, since the f shell may be partly filled, and this calculation can't be relied on for which of its orbitals are filled.", "By Löwdin's projections, O1's p orbital along the axis of Vzz holds 1.67 electrons, and the two across it 1.59 each on average; O2's p orbital along the axis of Vzz holds 1.67 electrons, and the two across it 1.58 each on average; O3's p orbital along the axis of Vzz holds 1.66 electrons, and the two across it 1.58 each on average. These counts move charge from anions to cations, so they compare only between sites with like neighbours, and to about 0.03 electron. In our tests an imbalance of under 0.2 electron followed the gradient poorly.", "The gradient at Ni1 and Ni2 is less sure than the known error says. In our repeats of gradients over 0.3 × 10²¹ V/m² that passed our other checks, our DFT code's and VASP's sizes differed by over a quarter at 17 of 48 sites of Ni and 12 of 44 of Ir, against 4% of all others.", "Where the asymmetry is near 1, Vzz's sign and axis say little.", "The remaining notes are on the crystal's structure and ground state.", "The electrons with a U may settle in several states, and this is the lowest that a search found in this cell."]}, "run_times": {"this_property": ["Our DFT code, r²SCAN+U single point with electric field gradients (27 atoms, 128 k-points, spin-polarised): 1.7 min on 16 vCPUs (AMD EPYC).", "Our DFT code, r²SCAN+U single point (27 atoms, 128 k-points, spin-polarised): 1.7 min on 16 vCPUs (AMD EPYC).", "Together these used 55 vCPU-minutes."]}}